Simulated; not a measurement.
{"formula": "Sr2ZnGa", "space_group": "Fm-3m", "property": "orbital make-up of the electronic states", "method": {"name": "r²SCAN, with Löwdin's projections of the states", "program": "our DFT code", "known_error": "In our tests on 61 crystals, our DFT code and VASP agreed within 0.05 eV on a centre and 1 point on a share nine times in ten, but another choice of orbitals often changes a share by 10 to 60% of itself, and typically moves a centre by 0.1 eV, or by 0.3 for an early metal's d and 0.7 for a metal's p."}, "notes": ["Our DFT code projects the states on free atoms' orbitals, made orthogonal by Löwdin's method, and our own script averages over energy, so counts and shares are approximate.", "A shell's centre is the mean energy of the middle 80% of its filled states, over all its element's atoms, and its marks are the means around their 10% and 90% points. Its count includes its share of the bonds, so a formally empty shell has one too.", "In our tests against measurement (in arXiv:1505.05245 and arXiv:2007.11150), r²SCAN put the d states of Zn and Cd 1.6 to 3.2 eV too high.", "Energies are from the Fermi level, and states are counted down to −17 eV. A shell may have gaps between its marks, so its centre is a mean and needn't be a level. Weight in a distant band can pull a mark far out, and the centre too.", "Densities of states are of both spins, and are converged to about 5%, except beside narrow peaks and in dips. Those at the Fermi level are averaged over about 0.1 eV, so beside a steep edge they take in its tail.", "The rest of the states lies in shells that aren't named, such as most elements' outer s, or in no orbital, as between the atoms. Most metals' empty p shells aren't projected on, so their neighbours' counts and shares take in part of that weight.", "The empty d shell of Sr is projected on for the shares, and not for the counts.", "The d shell of Sr is wide enough to take in part of the neighbours' states, so its weight at the Fermi level can be too high."], "structure": {"cell": {"a": 7.762}, "sites": [["Sr", "8c", 0.25, 0.25, 0.25], ["Zn", "4a", 0, 0, 0], ["Ga", "4b", 0.5, 0.5, 0.5]], "relaxed_in": "r²SCAN", "starting_structure": "a calculated one from the Materials Project"}, "values": {"filled_shells": {"Zn 3d": {"electrons_per_atom": 10.0, "centre_eV": -7.2, "lower_mark_eV": -7.2, "upper_mark_eV": -7.2}, "Ga 4s": {"electrons_per_atom": 1.7, "centre_eV": -5.6, "lower_mark_eV": -6.3, "upper_mark_eV": -3.7}, "Ga 4p": {"electrons_per_atom": 3.3, "centre_eV": -0.87, "lower_mark_eV": -2.8, "upper_mark_eV": -0.2}}, "states_at_the_fermi_level_per_eV_per_atom": 0.77, "mean_states_per_eV_per_atom_in_ranges_from_the_fermi_level": {"−1.5 to 0 eV": 0.72, "−0.3 to 0 eV": 0.72, "0 to 0.3 eV": 0.6, "0 to 1.5 eV": 0.48}, "shares_at_the_fermi_level_percent": {"Ga 4p": 48, "Sr 4d": 39, "Ga 4s": 1, "the rest": 12}, "states_at_the_fermi_level_per_eV_per_atom_of_its_element": {"Sr 4d": 0.59, "Zn 3d": 0.009, "Ga 4s": 0.028, "Ga 4p": 1.48}}, "ground_state": {"method": "r²SCAN", "program": "our DFT code", "energy_above_hull_meV_per_atom": 63, "magnetic_order": "none"}, "notes_on_the_results": {"notes": ["Within 1.5 eV of the Fermi level the density of states, per eV and atom and averaged over about 0.1 eV, is highest (1.10) at −0.85 eV. It stays above half of that from −1.18 to +0.18 eV. Within 1.5 eV of the Fermi level it is lowest (0.18) at +0.50 eV.", "The remaining notes are on the crystal's structure and ground state.", "Another structure of this formula, one from Alexandria in space group P2_1/m, lies 46 meV per atom below the crystal."]}, "run_times": {"this_property": ["Our DFT code, r²SCAN single point with density of states, 2 runs (4 atoms, 8×8×8 k-mesh, 15×15×15 k-mesh for the density of states): 19 to 20 s each on 4 vCPUs (Intel Xeon).", "Of these, the runs added for the analysis of the shells (methods run: r²SCAN) used 76 vCPU-seconds.", "Of these, the runs added for the analysis of the Fermi level (methods run: r²SCAN) used 80 vCPU-seconds.", "A calculation may also rest on runs that weren't added for it."]}}